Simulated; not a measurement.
{"formula": "C10H12CuN2O8S2", "space_group": "P2_1/c", "property": "electric field gradients and quadrupole couplings", "method": {"name": "r²SCAN+rVV10", "program": "dft", "known_error": "In our tests on 74 crystals, none a known magnet or with a U, 83 quadrupole couplings lay typically 10% from the measured ones, but small ones can be far off, and in four salts with nearly degenerate d orbitals Fe's Mössbauer splittings were mostly 1.6 to 3 times too large."}, "notes": ["The gradients are for atoms at rest. Vzz is the tensor's principal value of largest size. A coupling is the size of eQVzz/h, for the isotope's tabulated quadrupole moment Q (Stone, IAEA, INDC(NDS)-0833, 2021). A site's number counts its element's sites in the structure's order.", "The gradients are those of the magnetic state, whose order, uneven filling of the orbitals or slight distortion can give a site a gradient or an asymmetry that the structure's symmetry forbids. Where it makes a site's atoms differ, the largest is given. An NQR line leaves out the hyperfine field of that order, which would split it.", "Our tests had no ²H, and no ¹⁴N in a molecule. Where water or a CH₃, NH₃ or NH₄ group turns, a measured coupling is an average, and can be far smaller.", "The remaining notes are on the crystal's structure and ground state.", "r²SCAN binds monovalent Cu in oxides too weakly against divalent Cu and the metal, by about 0.1 eV for each Cu atom in our test against measurement. So it makes Cu₂O unstable against CuO and Cu, though the real one is stable.", "Without a U, the gap in r²SCAN+rVV10 of a compound with moments on an open d shell can be several times too narrow.", "r²SCAN+rVV10 can choose the wrong magnetic order, or give one to a crystal that really has none."], "caution": "Some of these results are doubtful; see the notes after them.", "values": {"sites": {"N": {"Vzz_1e21_V_per_m2": -5.54, "asymmetry": 0.04, "isotope": "14N", "quadrupole_coupling_size_MHz": 2.74, "highest_NQR_line_MHz": 2.08}, "H1": {"Vzz_1e21_V_per_m2": 2.79, "asymmetry": 0.08, "isotope": "2H", "quadrupole_coupling_size_MHz": 0.193, "highest_NQR_line_MHz": 0.149}, "H2": {"Vzz_1e21_V_per_m2": 3.27, "asymmetry": 0.11, "isotope": "2H", "quadrupole_coupling_size_MHz": 0.226, "highest_NQR_line_MHz": 0.176}, "H3": {"Vzz_1e21_V_per_m2": 2.82, "asymmetry": 0.08, "isotope": "2H", "quadrupole_coupling_size_MHz": 0.195, "highest_NQR_line_MHz": 0.15}, "H4": {"Vzz_1e21_V_per_m2": 3.0, "asymmetry": 0.12, "isotope": "2H", "quadrupole_coupling_size_MHz": 0.208, "highest_NQR_line_MHz": 0.162}, "H5": {"Vzz_1e21_V_per_m2": 2.77, "asymmetry": 0.02, "isotope": "2H", "quadrupole_coupling_size_MHz": 0.191, "highest_NQR_line_MHz": 0.144}, "H6": {"Vzz_1e21_V_per_m2": 2.89, "asymmetry": 0.05, "isotope": "2H", "quadrupole_coupling_size_MHz": 0.199, "highest_NQR_line_MHz": 0.152}, "Cu": {"Vzz_1e21_V_per_m2": -12.1, "asymmetry": 0.05, "Vzz_axis": "at 89° to its shortest bond (to N)", "isotope": "63Cu", "quadrupole_coupling_size_MHz": 64.6, "highest_NQR_line_MHz": 32.3}, "C1": {"Vzz_1e21_V_per_m2": 2.84, "asymmetry": 0.94}, "C2": {"Vzz_1e21_V_per_m2": -1.99, "asymmetry": 0.77}, "C3": {"Vzz_1e21_V_per_m2": 3.25, "asymmetry": 0.95}, "C4": {"Vzz_1e21_V_per_m2": 4.12, "asymmetry": 0.19}, "C5": {"Vzz_1e21_V_per_m2": 3.22, "asymmetry": 0.08}, "O1": {"Vzz_1e21_V_per_m2": 12.2, "asymmetry": 0.12, "isotope": "17O", "quadrupole_coupling_size_MHz": 7.56, "highest_NQR_line_MHz": 2.26}, "O2": {"Vzz_1e21_V_per_m2": -11.5, "asymmetry": 0.69, "isotope": "17O", "quadrupole_coupling_size_MHz": 7.13, "highest_NQR_line_MHz": 1.99}, "O3": {"Vzz_1e21_V_per_m2": 12.5, "asymmetry": 0.17, "isotope": "17O", "quadrupole_coupling_size_MHz": 7.74, "highest_NQR_line_MHz": 2.31}, "O4": {"Vzz_1e21_V_per_m2": 12.3, "asymmetry": 0.05, "isotope": "17O", "quadrupole_coupling_size_MHz": 7.61, "highest_NQR_line_MHz": 2.28}, "S": {"Vzz_1e21_V_per_m2": 0.38, "asymmetry": 0.79, "isotope": "33S", "quadrupole_coupling_size_MHz": 0.639, "highest_NQR_line_MHz": 0.351}}}, "structure": {"cell": {"a": 8.931, "b": 8.743, "c": 9.999, "beta": 119.63}, "sites": [["N", "4e", 0.1358, 0.0368, 0.2244], ["H", "4e", 0.0336, 0.6473, 0.783], ["H", "4e", 0.2167, 0.5148, 0.3991], ["H", "4e", 0.246, 0.2253, 0.1841], ["H", "4e", 0.2877, 0.5795, 0.5655], ["H", "4e", 0.4299, 0.1103, 0.6568], ["H", "4e", 0.4422, 0.2196, 0.9629], ["Cu", "2a", 0, 0, 0], ["C", "4e", 0.1258, 0.5544, 0.8275], ["C", "4e", 0.229, 0.5295, 0.9838], ["C", "4e", 0.2463, 0.1549, 0.2731], ["C", "4e", 0.3464, 0.0902, 0.5352], ["C", "4e", 0.3541, 0.1847, 0.4278], ["O", "4e", 0.0467, 0.7209, 0.0437], ["O", "4e", 0.2213, 0.0066, 0.9976], ["O", "4e", 0.2442, 0.5452, 0.246], ["O", "4e", 0.3572, 0.7404, 0.6689], ["S", "4e", 0.2161, 0.6487, 0.1214]], "relaxed_in": "r²SCAN+rVV10", "starting_structure": "a measured one from the Crystallography Open Database"}, "ground_state": {"method": "r²SCAN+rVV10", "program": "dft", "energy_above_hull_meV_per_atom": 223, "magnetic_order": "ferromagnetic", "kind_of_order_is_decided_in_this_method": false}, "notes_on_the_results": {"notes": ["Among the atoms of Cu, Vzz lies along 2 different directions.", "By Löwdin's projections, Cu's d orbitals hold 9.30 electrons, and dxy + dx²−y² − (dxz + dyz)/2 − dz² is −0.61, with z along the axis of Vzz. These counts move charge from anions to cations, so they compare only between sites with like neighbours, and to about 0.03 electron. A positive imbalance makes Vzz more positive, but uneven p orbitals, which aren't counted, often outweigh it.", "Where the asymmetry is near 1, Vzz's sign and axis say little.", "The remaining notes are on the crystal's structure and ground state.", "The magnetic order is undecided, since the lowest states are too close to rank with confidence.", "The gap depends on the order: in r²SCAN+rVV10 and on the same k-points, another state, with opposed spins and no net moment, has a gap that is 0.06 eV wider."]}, "run_times": {"this_property": ["r²SCAN+rVV10 single point with electric field gradients (70 atoms, 72 k-points, spin-polarised): 93 s on 16 vCPUs (AMD EPYC).", "r²SCAN+rVV10 single point (70 atoms, 72 k-points, spin-polarised): 1.9 min on 16 vCPUs (AMD EPYC).", "Together these used 54 vCPU-minutes."]}}